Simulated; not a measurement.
{"material": "amorphous Ta₀.₈Ca₀.₂O₁.₆N₀.₄ on GaN", "family": "amorphous insulators on GaN and silicon carbide", "design": {"channel": "GaN", "host": "Ta", "guest": "Ca", "share": 0.2, "nitrogen": 0.2}, "what": "one periodic stack of amorphous Ta₀.₈Ca₀.₂O₁.₆N₀.₄ and GaN(0001), with two interfaces", "formula": "Ca7Ga120Ta28H18N136O62", "method": "Quenched from the melt with the learned potential PET-MAD, and partly relaxed in r²SCAN with the channel's inner planes held. The barriers use this stack's line-up, HSE06 edges for the channel, and dielectric-dependent PBE0 edges for the vibrating glass. The channel is two mirrored halves, whose backs are capped with hydrogen and face each other across a gap.", "check_against_measurements": {"summary": "Barriers for holes were compared with 18 photoemission values from three groups, mostly of simple oxides on GaN. A change of insulator within one group's values was 0.63 eV off, against 1.03 eV for predicting no change, but among the metal oxides alone it was hardly better than predicting no change. Barriers for electrons failed the same check (1.6 eV off, no better than no change), and oxynitrides, the interface's own dipole and the other properties are unchecked.", "properties": {"barrier for holes": {"bar": "missed, with an error in a change of 0.63 eV, where 0.5 was allowed and predicting no change gives 1.03", "least_change_taken_as_resolved": "0.65 eV"}}, "failed": {"barrier for electrons": "an error in a change of 1.63 eV, against a bar of 0.50 and 1.60 for predicting no change"}}, "known_limit": "Against 12 measured cases on GaN and SiC, ten of this method's conduction edges were within about 0.8 eV, as often high as low. MgO's was about 3 eV too low, and that of an oxide of Al and Ti 1.5 eV too high. So a change in the barrier for electrons between insulators was no better than predicting none.", "caveats": ["By our own rule, a cell is partly crystallised if its cations' strongest Bragg peak is over half a perfect crystal's. Glassy ones have 0.15 to 0.4 of it, and some lie between.", "The hybrid's gaps of these glasses can miss those of real films by about 2 eV either way. Silica's is 9.9 eV against a measured 8.9 (Afanas'ev and Stesmans, 2000), and MgO's barriers on GaN are 2.3 eV for holes and 0.1 for electrons, against a measured 1.2 and 2.8 (Supardan and colleagues, 2019)."], "against_photoemission": "This very pair wasn't compared. In the check's Ta₂O₅ on GaN, the insulator's conduction edge over the channel's valence edge is 0.78 eV above one group's measured value, and the barrier for holes is 0.44 eV above one group's measured value. Nitrogen moves the valence edge, and this design may miss by another amount.", "quench_ps": 13.8, "partly_crystallised": false, "strongest_bragg_peak_of_the_cations": 0.203, "barriers_ev": {"electrons": 1.503, "holes": -0.241}, "r2scan_gap_at_one_k_point_ev": 1.727, "largest_force_left_ev_angstrom": 0.069, "structure_from_learned_potential": {"lattice_angstrom": [[9.567, 5.524, 0.0], [-9.567, 5.524, 0.0], [0.0, 0.0, 46.248]], "sites_fractional": [["Ga", 0.9974, 0.5017, 0.6076], ["Ga", 0.1648, 0.8353, 0.6057], ["Ga", 0.9973, 0.9994, 0.6089], ["Ga", 0.1576, 0.3329, 0.6071], ["Ga", 0.3329, 0.672, 0.5999], ["Ga", 0.3248, 0.1701, 0.606], ["Ga", 0.5021, 0.4994, 0.6004], ["Ga", 0.6692, 0.8385, 0.6075], ["Ga", 0.4999, 0.0116, 0.6095], ["Ga", 0.6679, 0.3405, 0.6052], ["Ga", 0.8379, 0.6706, 0.6064], ["Ga", 0.8306, 0.1654, 0.6069], ["N", 0.1649, 0.6666, 0.5919], ["N", 0.3319, 0.0048, 0.5933], ["N", 0.1587, 0.1693, 0.5922], ["N", 0.3324, 0.5012, 0.5947], ["N", 0.5008, 0.8404, 0.5945], ["N", 0.4949, 0.3312, 0.5915], ["N", 0.6668, 0.6687, 0.5936], ["N", 0.8328, 0.0002, 0.5925], ["N", 0.6666, 0.172, 0.5931], ["N", 0.8358, 0.5048, 0.5916], ["N", 0.0007, 0.8385, 0.592], ["N", 0.9966, 0.3362, 0.5927], ["Ga", 0.1639, 0.6663, 0.5495], ["Ga", 0.3336, 0.0006, 0.551], ["Ga", 0.1645, 0.1659, 0.5506], ["Ga", 0.3315, 0.4982, 0.5493], ["Ga", 0.5026, 0.837, 0.5505], ["Ga", 0.4993, 0.331, 0.5493], ["Ga", 0.6691, 0.6688, 0.5501], ["Ga", 0.8349, 0.001, 0.5507], ["Ga", 0.6671, 0.1673, 0.5508], ["Ga", 0.8342, 0.5008, 0.5501], ["Ga", 0.0004, 0.8351, 0.5504], ["Ga", 0.9988, 0.3334, 0.5507], ["N", 0.0, 0.5, 0.5367], ["N", 0.1667, 0.8333, 0.5367], ["N", 0.0, 0.0, 0.5367], ["N", 0.1667, 0.3333, 0.5367], ["N", 0.3333, 0.6667, 0.5367], ["N", 0.3333, 0.1667, 0.5367], ["N", 0.5, 0.5, 0.5367], ["N", 0.6667, 0.8333, 0.5367], ["N", 0.5, 0.0, 0.5367], ["N", 0.6667, 0.3333, 0.5367], ["N", 0.8333, 0.6667, 0.5367], ["N", 0.8333, 0.1667, 0.5367], ["Ga", 0.0, 0.5, 0.4944], ["Ga", 0.1667, 0.8333, 0.4944], ["Ga", 0.0, 0.0, 0.4944], ["Ga", 0.1667, 0.3333, 0.4944], ["Ga", 0.3333, 0.6667, 0.4944], ["Ga", 0.3333, 0.1667, 0.4944], ["Ga", 0.5, 0.5, 0.4944], ["Ga", 0.6667, 0.8333, 0.4944], ["Ga", 0.5, 0.0, 0.4944], ["Ga", 0.6667, 0.3333, 0.4944], ["Ga", 0.8333, 0.6667, 0.4944], ["Ga", 0.8333, 0.1667, 0.4944], ["N", 0.1667, 0.6667, 0.4805], ["N", 0.3333, 1.0, 0.4805], ["N", 0.1667, 0.1667, 0.4805], ["N", 0.3333, 0.5, 0.4805], ["N", 0.5, 0.8333, 0.4805], ["N", 0.5, 0.3333, 0.4805], ["N", 0.6667, 0.6667, 0.4805], ["N", 0.8333, 1.0, 0.4805], ["N", 0.6667, 0.1667, 0.4805], ["N", 0.8333, 0.5, 0.4805], ["N", 0.0, 0.8333, 0.4805], ["N", 1.0, 0.3333, 0.4805], ["Ga", 0.1667, 0.6667, 0.4382], ["Ga", 0.3333, 1.0, 0.4382], ["Ga", 0.1667, 0.1667, 0.4382], ["Ga", 0.3333, 0.5, 0.4382], ["Ga", 0.5, 0.8333, 0.4382], ["Ga", 0.5, 0.3333, 0.4382], ["Ga", 0.6667, 0.6667, 0.4382], ["Ga", 0.8333, 1.0, 0.4382], ["Ga", 0.6667, 0.1667, 0.4382], ["Ga", 0.8333, 0.5, 0.4382], ["Ga", 0.0, 0.8333, 0.4382], ["Ga", 1.0, 0.3333, 0.4382], ["N", 0.0, 0.5, 0.4244], ["N", 0.1667, 0.8333, 0.4244], ["N", 0.0, 0.0, 0.4244], ["N", 0.1667, 0.3333, 0.4244], ["N", 0.3333, 0.6667, 0.4244], ["N", 0.3333, 0.1667, 0.4244], ["N", 0.5, 0.5, 0.4244], ["N", 0.6667, 0.8333, 0.4244], ["N", 0.5, 0.0, 0.4244], ["N", 0.6667, 0.3333, 0.4244], ["N", 0.8333, 0.6667, 0.4244], ["N", 0.8333, 0.1667, 0.4244], ["Ga", 0.0, 0.5, 0.382], ["Ga", 0.1667, 0.8333, 0.382], ["Ga", 0.0, 0.0, 0.382], ["Ga", 0.1667, 0.3333, 0.382], ["Ga", 0.3333, 0.6667, 0.382], ["Ga", 0.3333, 0.1667, 0.382], ["Ga", 0.5, 0.5, 0.382], ["Ga", 0.6667, 0.8333, 0.382], ["Ga", 0.5, 0.0, 0.382], ["Ga", 0.6667, 0.3333, 0.382], ["Ga", 0.8333, 0.6667, 0.382], ["Ga", 0.8333, 0.1667, 0.382], ["N", 0.1667, 0.6667, 0.3682], ["N", 0.3333, 1.0, 0.3682], ["N", 0.1667, 0.1667, 0.3682], ["N", 0.3333, 0.5, 0.3682], ["N", 0.5, 0.8333, 0.3682], ["N", 0.5, 0.3333, 0.3682], ["N", 0.6667, 0.6667, 0.3682], ["N", 0.8333, 1.0, 0.3682], ["N", 0.6667, 0.1667, 0.3682], ["N", 0.8333, 0.5, 0.3682], ["N", 0.0, 0.8333, 0.3682], ["N", 1.0, 0.3333, 0.3682], ["H", 0.3333, 1.0, 0.3461], ["H", 0.1667, 0.1667, 0.3461], ["H", 0.3333, 0.5, 0.3461], ["H", 0.5, 0.8333, 0.3461], ["H", 0.6667, 0.6667, 0.3461], ["H", 0.6667, 0.1667, 0.3461], ["H", 0.8333, 0.5, 0.3461], ["H", 0.0, 0.8333, 0.3461], ["H", 1.0, 0.3333, 0.3461], ["Ga", 0.9927, 0.4966, 0.0003], ["Ga", 0.1697, 0.8353, 0.0009], ["Ga", 0.0008, 0.0017, 0.9972], ["Ga", 0.1652, 0.3341, 0.9997], ["Ga", 0.3279, 0.6643, 0.0027], ["Ga", 0.3338, 0.1641, 0.0009], ["Ga", 0.4975, 0.5035, 0.0022], ["Ga", 0.6654, 0.8353, 0.0006], ["Ga", 0.5016, 0.9978, 0.9978], ["Ga", 0.6649, 0.3295, 0.0013], ["Ga", 0.8316, 0.6688, 0.9999], ["Ga", 0.8333, 0.1672, 0.0011], ["N", 0.1603, 0.6652, 0.0147], ["N", 0.3367, 0.999, 0.0143], ["N", 0.1667, 0.1663, 0.0129], ["N", 0.3285, 0.4976, 0.0152], ["N", 0.4977, 0.8316, 0.0139], ["N", 0.4986, 0.3343, 0.0137], ["N", 0.6658, 0.6693, 0.0145], ["N", 0.8346, 0.0004, 0.0139], ["N", 0.6644, 0.162, 0.0144], ["N", 0.8284, 0.5012, 0.0142], ["N", 0.002, 0.8362, 0.0128], ["N", 0.9999, 0.3347, 0.0145], ["Ga", 0.1653, 0.6664, 0.0565], ["Ga", 0.3344, 0.9996, 0.0562], ["Ga", 0.1662, 0.1663, 0.0555], ["Ga", 0.3322, 0.4991, 0.0568], ["Ga", 0.5003, 0.8339, 0.0561], ["Ga", 0.4999, 0.3333, 0.0562], ["Ga", 0.667, 0.6675, 0.0564], ["Ga", 0.8342, 0.0002, 0.0559], ["Ga", 0.6661, 0.1653, 0.0562], ["Ga", 0.833, 0.5006, 0.0562], ["Ga", 0.0005, 0.8343, 0.0555], ["Ga", 0.0004, 0.3338, 0.0563], ["N", 0.0, 0.5, 0.07], ["N", 0.1667, 0.8333, 0.07], ["N", 0.0, 0.0, 0.07], ["N", 0.1667, 0.3333, 0.07], ["N", 0.3333, 0.6667, 0.07], ["N", 0.3333, 0.1667, 0.07], ["N", 0.5, 0.5, 0.07], ["N", 0.6667, 0.8333, 0.07], ["N", 0.5, 0.0, 0.07], ["N", 0.6667, 0.3333, 0.07], ["N", 0.8333, 0.6667, 0.07], ["N", 0.8333, 0.1667, 0.07], ["Ga", 0.0, 0.5, 0.1123], ["Ga", 0.1667, 0.8333, 0.1123], ["Ga", 0.0, 0.0, 0.1123], ["Ga", 0.1667, 0.3333, 0.1123], ["Ga", 0.3333, 0.6667, 0.1123], ["Ga", 0.3333, 0.1667, 0.1123], ["Ga", 0.5, 0.5, 0.1123], ["Ga", 0.6667, 0.8333, 0.1123], ["Ga", 0.5, 0.0, 0.1123], ["Ga", 0.6667, 0.3333, 0.1123], ["Ga", 0.8333, 0.6667, 0.1123], ["Ga", 0.8333, 0.1667, 0.1123], ["N", 0.1667, 0.6667, 0.1262], ["N", 0.3333, 1.0, 0.1262], ["N", 0.1667, 0.1667, 0.1262], ["N", 0.3333, 0.5, 0.1262], ["N", 0.5, 0.8333, 0.1262], ["N", 0.5, 0.3333, 0.1262], ["N", 0.6667, 0.6667, 0.1262], ["N", 0.8333, 1.0, 0.1262], ["N", 0.6667, 0.1667, 0.1262], ["N", 0.8333, 0.5, 0.1262], ["N", 0.0, 0.8333, 0.1262], ["N", 1.0, 0.3333, 0.1262], ["Ga", 0.1667, 0.6667, 0.1685], ["Ga", 0.3333, 1.0, 0.1685], ["Ga", 0.1667, 0.1667, 0.1685], ["Ga", 0.3333, 0.5, 0.1685], ["Ga", 0.5, 0.8333, 0.1685], ["Ga", 0.5, 0.3333, 0.1685], ["Ga", 0.6667, 0.6667, 0.1685], ["Ga", 0.8333, 1.0, 0.1685], ["Ga", 0.6667, 0.1667, 0.1685], ["Ga", 0.8333, 0.5, 0.1685], ["Ga", 0.0, 0.8333, 0.1685], ["Ga", 1.0, 0.3333, 0.1685], ["N", 0.0, 0.5, 0.1823], ["N", 0.1667, 0.8333, 0.1823], ["N", 0.0, 0.0, 0.1823], ["N", 0.1667, 0.3333, 0.1823], ["N", 0.3333, 0.6667, 0.1823], ["N", 0.3333, 0.1667, 0.1823], ["N", 0.5, 0.5, 0.1823], ["N", 0.6667, 0.8333, 0.1823], ["N", 0.5, 0.0, 0.1823], ["N", 0.6667, 0.3333, 0.1823], ["N", 0.8333, 0.6667, 0.1823], ["N", 0.8333, 0.1667, 0.1823], ["Ga", 0.0, 0.5, 0.2246], ["Ga", 0.1667, 0.8333, 0.2246], ["Ga", 0.0, 0.0, 0.2246], ["Ga", 0.1667, 0.3333, 0.2246], ["Ga", 0.3333, 0.6667, 0.2246], ["Ga", 0.3333, 0.1667, 0.2246], ["Ga", 0.5, 0.5, 0.2246], ["Ga", 0.6667, 0.8333, 0.2246], ["Ga", 0.5, 0.0, 0.2246], ["Ga", 0.6667, 0.3333, 0.2246], ["Ga", 0.8333, 0.6667, 0.2246], ["Ga", 0.8333, 0.1667, 0.2246], ["N", 0.1667, 0.6667, 0.2385], ["N", 0.3333, 1.0, 0.2385], ["N", 0.1667, 0.1667, 0.2385], ["N", 0.3333, 0.5, 0.2385], ["N", 0.5, 0.8333, 0.2385], ["N", 0.5, 0.3333, 0.2385], ["N", 0.6667, 0.6667, 0.2385], ["N", 0.8333, 1.0, 0.2385], ["N", 0.6667, 0.1667, 0.2385], ["N", 0.8333, 0.5, 0.2385], ["N", 0.0, 0.8333, 0.2385], ["N", 1.0, 0.3333, 0.2385], ["H", 0.3333, 1.0, 0.2605], ["H", 0.1667, 0.1667, 0.2605], ["H", 0.3333, 0.5, 0.2605], ["H", 0.5, 0.8333, 0.2605], ["H", 0.6667, 0.6667, 0.2605], ["H", 0.6667, 0.1667, 0.2605], ["H", 0.8333, 0.5, 0.2605], ["H", 0.0, 0.8333, 0.2605], ["H", 1.0, 0.3333, 0.2605], ["O", 0.666, 0.3093, 0.9623], ["Ta", 0.3866, 0.4021, 0.8256], ["Ta", 0.6705, 0.7372, 0.8634], ["O", 0.1552, 0.3255, 0.959], ["Ta", 0.8569, 0.9747, 0.8007], ["O", 0.5056, 0.5849, 0.8538], ["Ta", 0.8245, 0.8522, 0.9387], ["N", 0.1154, 0.795, 0.702], ["O", 0.2522, 0.6313, 0.7807], ["O", 0.3614, 0.4524, 0.7311], ["N", 0.7594, 0.4481, 0.9114], ["O", 0.7638, 0.2933, 0.6807], ["O", 0.6766, 0.8618, 0.9599], ["Ca", 0.5392, 0.6747, 0.7204], ["Ta", 0.3725, 0.5512, 0.9343], ["O", 0.6788, 0.1429, 0.9139], ["N", 0.0002, 0.5062, 0.6487], ["N", 0.9843, 0.0092, 0.9562], ["Ca", 0.5375, 0.3783, 0.9337], ["N", 0.6261, 0.8789, 0.8763], ["O", 0.7424, 0.5706, 0.853], ["Ta", 0.2746, 0.8159, 0.7211], ["N", 0.98, 0.1237, 0.8248], ["Ca", 0.3064, 0.0771, 0.781], ["N", 0.6288, 0.3178, 0.8168], ["N", 0.2399, 0.1753, 0.702], ["O", 0.6813, 0.0022, 0.6936], ["O", 0.5175, 0.8052, 0.7568], ["O", 0.4522, 0.2771, 0.7547], ["Ta", 0.5947, 0.9435, 0.9245], ["O", 0.4282, 0.9214, 0.9032], ["O", 0.1939, 0.9448, 0.9095], ["Ta", 0.6709, 0.1775, 0.7964], ["O", 0.8821, 0.3406, 0.8134], ["N", 0.973, 0.5008, 0.9595], ["O", 0.4826, 0.8137, 0.8211], ["O", 0.8393, 0.1571, 0.646], ["O", 0.2938, 0.1912, 0.6442], ["O", 0.3051, 0.2353, 0.8074], ["Ca", 0.1769, 0.4704, 0.7433], ["O", 0.3414, 0.9292, 0.8498], ["N", 0.8444, 0.5685, 0.6964], ["Ca", 0.2811, 0.0063, 0.6704], ["O", 0.7638, 0.8275, 0.8283], ["O", 0.0538, 0.294, 0.7733], ["O", 0.0023, 0.7554, 0.857], ["O", 0.3696, 0.4127, 0.9125], ["O", 0.208, 0.5535, 0.9153], ["O", 0.138, 0.3396, 0.6483], ["Ta", 0.8017, 0.3243, 0.9328], ["O", 0.4811, 0.5186, 0.9631], ["Ta", 0.0746, 0.4933, 0.881], ["Ta", 0.5129, 0.9299, 0.8525], ["Ta", 0.3988, 0.8059, 0.7831], ["N", 0.5086, 0.0514, 0.6488], ["Ta", 0.0014, 0.1927, 0.936], ["O", 0.2007, 0.6688, 0.8638], ["O", 0.3483, 0.1376, 0.9617], ["O", 0.1012, 0.1646, 0.9035], ["O", 0.2456, 0.4408, 0.8178], ["O", 0.8181, 0.7075, 0.9615], ["O", 0.4175, 0.1726, 0.9084], ["O", 0.1987, 0.8322, 0.9596], ["Ta", 0.6776, 0.428, 0.6804], ["O", 0.9395, 0.9213, 0.7732], ["O", 0.8235, 0.5582, 0.7913], ["N", 0.0019, 0.0078, 0.6506], ["Ta", 0.1373, 0.1815, 0.6684], ["Ta", 0.9976, 0.667, 0.6686], ["Ta", 0.9583, 0.3378, 0.6713], ["Ca", 0.8557, 0.1384, 0.8721], ["Ta", 0.8589, 0.6152, 0.8888], ["O", 0.6603, 0.412, 0.6405], ["O", 0.6933, 0.2885, 0.764], ["Ta", 0.258, 0.1609, 0.8872], ["O", 0.6602, 0.1019, 0.8411], ["N", 0.4974, 0.9777, 0.9566], ["Ta", 0.8009, 0.467, 0.8267], ["O", 0.8552, 0.1938, 0.9615], ["O", 0.5357, 0.4751, 0.6902], ["O", 0.6713, 0.5636, 0.745], ["O", 0.0652, 0.3579, 0.8573], ["O", 0.6912, 0.8469, 0.6464], ["N", 0.0501, 0.6702, 0.9066], ["O", 0.183, 0.0227, 0.8604], ["Ta", 0.8211, 0.9666, 0.6742], ["O", 0.9082, 0.4776, 0.8633], ["O", 0.485, 0.0306, 0.7915], ["Ta", 0.4068, 0.3235, 0.7176], ["Ta", 0.5935, 0.1037, 0.684], ["O", 0.2724, 0.8636, 0.7608], ["Ta", 0.6319, 0.4324, 0.7732], ["Ta", 0.1304, 0.6443, 0.942], ["O", 0.4195, 0.9841, 0.7059], ["Ta", 0.1733, 0.8335, 0.8737], ["O", 0.8109, 0.01, 0.9171], ["O", 0.8011, 0.841, 0.7024], ["O", 0.7517, 0.0587, 0.7872], ["O", 0.3579, 0.3067, 0.8621], ["O", 0.5353, 0.4939, 0.7978], ["O", 0.8773, 0.6965, 0.6448], ["Ca", 0.8953, 0.7501, 0.7335], ["O", 0.1639, 0.8142, 0.6446], ["O", 0.2916, 0.6356, 0.9637], ["N", 0.9613, 0.3207, 0.9112], ["O", 0.504, 0.725, 0.9209], ["Ta", 0.0462, 0.3104, 0.8116], ["N", 0.7893, 0.7452, 0.8993], ["O", 0.31, 0.6744, 0.7141], ["Ta", 0.3559, 0.0106, 0.9354], ["O", 0.0346, 0.4202, 0.7048], ["O", 0.9748, 0.1629, 0.6899], ["O", 0.539, 0.2508, 0.6995]]}, "structure_after_r2scan": {"lattice_angstrom": [[9.567, 5.524, 0.0], [-9.567, 5.524, 0.0], [0.0, 0.0, 46.248]], "sites_fractional": [["Ga", 0.9997, 0.5009, 0.6077], ["Ga", 0.1663, 0.8351, 0.6062], ["Ga", 1.0, 0.9996, 0.6094], ["Ga", 0.1604, 0.333, 0.6075], ["Ga", 0.3344, 0.6723, 0.6007], ["Ga", 0.3274, 0.1694, 0.6061], ["Ga", 0.5047, 0.4995, 0.6014], ["Ga", 0.6722, 0.8388, 0.6079], ["Ga", 0.5022, 0.012, 0.6102], ["Ga", 0.6694, 0.3404, 0.6058], ["Ga", 0.8407, 0.6699, 0.6071], ["Ga", 0.8333, 0.1656, 0.6068], ["N", 0.1668, 0.6668, 0.5919], ["N", 0.3342, 0.0043, 0.5933], ["N", 0.1613, 0.1698, 0.5923], ["N", 0.3349, 0.5018, 0.5946], ["N", 0.5033, 0.8404, 0.5947], ["N", 0.4971, 0.3316, 0.5915], ["N", 0.6696, 0.6688, 0.5938], ["N", 0.8352, 0.0004, 0.5925], ["N", 0.6688, 0.1724, 0.5932], ["N", 0.8375, 0.5042, 0.5918], ["N", 0.0026, 0.8386, 0.5921], ["N", 0.9997, 0.3361, 0.5926], ["Ga", 0.1643, 0.6664, 0.5498], ["Ga", 0.3338, 0.0005, 0.5512], ["Ga", 0.1646, 0.1659, 0.5509], ["Ga", 0.3318, 0.4983, 0.5498], ["Ga", 0.5028, 0.8371, 0.5509], ["Ga", 0.4995, 0.3311, 0.5496], ["Ga", 0.6694, 0.6688, 0.5505], ["Ga", 0.8353, 0.001, 0.551], ["Ga", 0.6673, 0.1674, 0.5512], ["Ga", 0.8344, 0.5008, 0.5505], ["Ga", 0.0006, 0.8352, 0.5508], ["Ga", 0.9993, 0.3335, 0.5509], ["N", 0.0, 0.5, 0.5367], ["N", 0.1667, 0.8333, 0.5367], ["N", 0.0, 0.0, 0.5367], ["N", 0.1667, 0.3333, 0.5367], ["N", 0.3333, 0.6667, 0.5367], ["N", 0.3333, 0.1667, 0.5367], ["N", 0.5, 0.5, 0.5367], ["N", 0.6667, 0.8333, 0.5367], ["N", 0.5, 0.0, 0.5367], ["N", 0.6667, 0.3333, 0.5367], ["N", 0.8333, 0.6667, 0.5367], ["N", 0.8333, 0.1667, 0.5367], ["Ga", 0.0, 0.5, 0.4944], ["Ga", 0.1667, 0.8333, 0.4944], ["Ga", 0.0, 0.0, 0.4944], ["Ga", 0.1667, 0.3333, 0.4944], ["Ga", 0.3333, 0.6667, 0.4944], ["Ga", 0.3333, 0.1667, 0.4944], ["Ga", 0.5, 0.5, 0.4944], ["Ga", 0.6667, 0.8333, 0.4944], ["Ga", 0.5, 0.0, 0.4944], ["Ga", 0.6667, 0.3333, 0.4944], ["Ga", 0.8333, 0.6667, 0.4944], ["Ga", 0.8333, 0.1667, 0.4944], ["N", 0.1667, 0.6667, 0.4805], ["N", 0.3333, 1.0, 0.4805], ["N", 0.1667, 0.1667, 0.4805], ["N", 0.3333, 0.5, 0.4805], ["N", 0.5, 0.8333, 0.4805], ["N", 0.5, 0.3333, 0.4805], ["N", 0.6667, 0.6667, 0.4805], ["N", 0.8333, 1.0, 0.4805], ["N", 0.6667, 0.1667, 0.4805], ["N", 0.8333, 0.5, 0.4805], ["N", 0.0, 0.8333, 0.4805], ["N", 1.0, 0.3333, 0.4805], ["Ga", 0.1667, 0.6667, 0.4382], ["Ga", 0.3333, 1.0, 0.4382], ["Ga", 0.1667, 0.1667, 0.4382], ["Ga", 0.3333, 0.5, 0.4382], ["Ga", 0.5, 0.8333, 0.4382], ["Ga", 0.5, 0.3333, 0.4382], ["Ga", 0.6667, 0.6667, 0.4382], ["Ga", 0.8333, 1.0, 0.4382], ["Ga", 0.6667, 0.1667, 0.4382], ["Ga", 0.8333, 0.5, 0.4382], ["Ga", 0.0, 0.8333, 0.4382], ["Ga", 1.0, 0.3333, 0.4382], ["N", 0.0, 0.5, 0.4244], ["N", 0.1667, 0.8333, 0.4244], ["N", 0.0, 0.0, 0.4244], ["N", 0.1667, 0.3333, 0.4244], ["N", 0.3333, 0.6667, 0.4244], ["N", 0.3333, 0.1667, 0.4244], ["N", 0.5, 0.5, 0.4244], ["N", 0.6667, 0.8333, 0.4244], ["N", 0.5, 0.0, 0.4244], ["N", 0.6667, 0.3333, 0.4244], ["N", 0.8333, 0.6667, 0.4244], ["N", 0.8333, 0.1667, 0.4244], ["Ga", 0.0, 0.5, 0.382], ["Ga", 0.1667, 0.8333, 0.382], ["Ga", 0.0, 0.0, 0.382], ["Ga", 0.1667, 0.3333, 0.382], ["Ga", 0.3333, 0.6667, 0.382], ["Ga", 0.3333, 0.1667, 0.382], ["Ga", 0.5, 0.5, 0.382], ["Ga", 0.6667, 0.8333, 0.382], ["Ga", 0.5, 0.0, 0.382], ["Ga", 0.6667, 0.3333, 0.382], ["Ga", 0.8333, 0.6667, 0.382], ["Ga", 0.8333, 0.1667, 0.382], ["N", 0.1667, 0.6667, 0.3682], ["N", 0.3333, 1.0, 0.3682], ["N", 0.1667, 0.1667, 0.3682], ["N", 0.3333, 0.5, 0.3682], ["N", 0.5, 0.8333, 0.3682], ["N", 0.5, 0.3333, 0.3682], ["N", 0.6667, 0.6667, 0.3682], ["N", 0.8333, 1.0, 0.3682], ["N", 0.6667, 0.1667, 0.3682], ["N", 0.8333, 0.5, 0.3682], ["N", 0.0, 0.8333, 0.3682], ["N", 1.0, 0.3333, 0.3682], ["H", 0.3333, 1.0, 0.3461], ["H", 0.1667, 0.1667, 0.3461], ["H", 0.3333, 0.5, 0.3461], ["H", 0.5, 0.8333, 0.3461], ["H", 0.6667, 0.6667, 0.3461], ["H", 0.6667, 0.1667, 0.3461], ["H", 0.8333, 0.5, 0.3461], ["H", 0.0, 0.8333, 0.3461], ["H", 1.0, 0.3333, 0.3461], ["Ga", 0.9937, 0.4945, 1.0], ["Ga", 0.1705, 0.8325, 0.0005], ["Ga", 0.0012, 0.9984, 0.9974], ["Ga", 0.166, 0.3313, 0.9996], ["Ga", 0.3286, 0.6614, 0.0025], ["Ga", 0.3344, 0.1608, 0.0005], ["Ga", 0.4985, 0.5006, 0.002], ["Ga", 0.6664, 0.8327, 0.0004], ["Ga", 0.5022, 0.9942, 0.9971], ["Ga", 0.6661, 0.3266, 0.001], ["Ga", 0.8324, 0.6661, 0.0002], ["Ga", 0.8347, 0.1647, 0.0011], ["N", 0.1614, 0.663, 0.0146], ["N", 0.3376, 0.996, 0.014], ["N", 0.1678, 0.1641, 0.0128], ["N", 0.3294, 0.495, 0.0151], ["N", 0.4986, 0.8287, 0.0136], ["N", 0.4995, 0.3312, 0.0134], ["N", 0.6666, 0.6671, 0.0144], ["N", 0.8351, 0.9978, 0.0139], ["N", 0.6652, 0.1591, 0.0141], ["N", 0.8292, 0.4984, 0.0141], ["N", 0.0032, 0.8334, 0.0129], ["N", 0.0012, 0.3325, 0.0143], ["Ga", 0.1653, 0.6662, 0.0564], ["Ga", 0.3345, 0.9992, 0.0559], ["Ga", 0.1664, 0.1661, 0.0554], ["Ga", 0.3321, 0.4988, 0.0567], ["Ga", 0.5003, 0.8338, 0.0559], ["Ga", 0.4999, 0.3329, 0.0559], ["Ga", 0.667, 0.6673, 0.0563], ["Ga", 0.8341, 0.9999, 0.0558], ["Ga", 0.666, 0.1648, 0.056], ["Ga", 0.833, 0.5002, 0.0561], ["Ga", 0.0007, 0.8341, 0.0555], ["Ga", 0.0006, 0.3337, 0.0561], ["N", 0.0, 0.5, 0.07], ["N", 0.1667, 0.8333, 0.07], ["N", 0.0, 0.0, 0.07], ["N", 0.1667, 0.3333, 0.07], ["N", 0.3333, 0.6667, 0.07], ["N", 0.3333, 0.1667, 0.07], ["N", 0.5, 0.5, 0.07], ["N", 0.6667, 0.8333, 0.07], ["N", 0.5, 0.0, 0.07], ["N", 0.6667, 0.3333, 0.07], ["N", 0.8333, 0.6667, 0.07], ["N", 0.8333, 0.1667, 0.07], ["Ga", 0.0, 0.5, 0.1123], ["Ga", 0.1667, 0.8333, 0.1123], ["Ga", 0.0, 0.0, 0.1123], ["Ga", 0.1667, 0.3333, 0.1123], ["Ga", 0.3333, 0.6667, 0.1123], ["Ga", 0.3333, 0.1667, 0.1123], ["Ga", 0.5, 0.5, 0.1123], ["Ga", 0.6667, 0.8333, 0.1123], ["Ga", 0.5, 0.0, 0.1123], ["Ga", 0.6667, 0.3333, 0.1123], ["Ga", 0.8333, 0.6667, 0.1123], ["Ga", 0.8333, 0.1667, 0.1123], ["N", 0.1667, 0.6667, 0.1262], ["N", 0.3333, 1.0, 0.1262], ["N", 0.1667, 0.1667, 0.1262], ["N", 0.3333, 0.5, 0.1262], ["N", 0.5, 0.8333, 0.1262], ["N", 0.5, 0.3333, 0.1262], ["N", 0.6667, 0.6667, 0.1262], ["N", 0.8333, 1.0, 0.1262], ["N", 0.6667, 0.1667, 0.1262], ["N", 0.8333, 0.5, 0.1262], ["N", 0.0, 0.8333, 0.1262], ["N", 1.0, 0.3333, 0.1262], ["Ga", 0.1667, 0.6667, 0.1685], ["Ga", 0.3333, 1.0, 0.1685], ["Ga", 0.1667, 0.1667, 0.1685], ["Ga", 0.3333, 0.5, 0.1685], ["Ga", 0.5, 0.8333, 0.1685], ["Ga", 0.5, 0.3333, 0.1685], ["Ga", 0.6667, 0.6667, 0.1685], ["Ga", 0.8333, 1.0, 0.1685], ["Ga", 0.6667, 0.1667, 0.1685], ["Ga", 0.8333, 0.5, 0.1685], ["Ga", 0.0, 0.8333, 0.1685], ["Ga", 1.0, 0.3333, 0.1685], ["N", 0.0, 0.5, 0.1823], ["N", 0.1667, 0.8333, 0.1823], ["N", 0.0, 0.0, 0.1823], ["N", 0.1667, 0.3333, 0.1823], ["N", 0.3333, 0.6667, 0.1823], ["N", 0.3333, 0.1667, 0.1823], ["N", 0.5, 0.5, 0.1823], ["N", 0.6667, 0.8333, 0.1823], ["N", 0.5, 0.0, 0.1823], ["N", 0.6667, 0.3333, 0.1823], ["N", 0.8333, 0.6667, 0.1823], ["N", 0.8333, 0.1667, 0.1823], ["Ga", 0.0, 0.5, 0.2246], ["Ga", 0.1667, 0.8333, 0.2246], ["Ga", 0.0, 0.0, 0.2246], ["Ga", 0.1667, 0.3333, 0.2246], ["Ga", 0.3333, 0.6667, 0.2246], ["Ga", 0.3333, 0.1667, 0.2246], ["Ga", 0.5, 0.5, 0.2246], ["Ga", 0.6667, 0.8333, 0.2246], ["Ga", 0.5, 0.0, 0.2246], ["Ga", 0.6667, 0.3333, 0.2246], ["Ga", 0.8333, 0.6667, 0.2246], ["Ga", 0.8333, 0.1667, 0.2246], ["N", 0.1667, 0.6667, 0.2385], ["N", 0.3333, 1.0, 0.2385], ["N", 0.1667, 0.1667, 0.2385], ["N", 0.3333, 0.5, 0.2385], ["N", 0.5, 0.8333, 0.2385], ["N", 0.5, 0.3333, 0.2385], ["N", 0.6667, 0.6667, 0.2385], ["N", 0.8333, 1.0, 0.2385], ["N", 0.6667, 0.1667, 0.2385], ["N", 0.8333, 0.5, 0.2385], ["N", 0.0, 0.8333, 0.2385], ["N", 1.0, 0.3333, 0.2385], ["H", 0.3333, 1.0, 0.2605], ["H", 0.1667, 0.1667, 0.2605], ["H", 0.3333, 0.5, 0.2605], ["H", 0.5, 0.8333, 0.2605], ["H", 0.6667, 0.6667, 0.2605], ["H", 0.6667, 0.1667, 0.2605], ["H", 0.8333, 0.5, 0.2605], ["H", 0.0, 0.8333, 0.2605], ["H", 1.0, 0.3333, 0.2605], ["O", 0.667, 0.3018, 0.9621], ["Ta", 0.3902, 0.3937, 0.8262], ["Ta", 0.6722, 0.727, 0.8635], ["O", 0.1582, 0.3202, 0.9587], ["Ta", 0.8558, 0.9605, 0.8004], ["O", 0.5061, 0.5731, 0.8543], ["Ta", 0.829, 0.8439, 0.9387], ["N", 0.1249, 0.7867, 0.7025], ["O", 0.2513, 0.6247, 0.7816], ["O", 0.364, 0.4446, 0.7326], ["N", 0.7564, 0.4361, 0.9114], ["O", 0.7692, 0.2914, 0.681], ["O", 0.6804, 0.8541, 0.9597], ["Ca", 0.5407, 0.6658, 0.7229], ["Ta", 0.37, 0.541, 0.9345], ["O", 0.6813, 0.1355, 0.9144], ["N", 0.0076, 0.5036, 0.6484], ["N", 0.9877, 0.0026, 0.9563], ["Ca", 0.5366, 0.3699, 0.933], ["N", 0.6321, 0.8699, 0.877], ["O", 0.7416, 0.5576, 0.8535], ["Ta", 0.2846, 0.8098, 0.7223], ["N", 0.9823, 0.11, 0.8241], ["Ca", 0.311, 0.0641, 0.7839], ["N", 0.6318, 0.3093, 0.8173], ["N", 0.2468, 0.1725, 0.702], ["O", 0.6908, 0.0041, 0.6936], ["O", 0.5232, 0.7924, 0.76], ["O", 0.4538, 0.2652, 0.7556], ["Ta", 0.6003, 0.9327, 0.9241], ["O", 0.4386, 0.9165, 0.9011], ["O", 0.1989, 0.9352, 0.9083], ["Ta", 0.6746, 0.166, 0.7977], ["O", 0.8822, 0.3269, 0.8143], ["N", 0.9743, 0.494, 0.9591], ["O", 0.4791, 0.8013, 0.8239], ["O", 0.8472, 0.1582, 0.6456], ["O", 0.2986, 0.1884, 0.6442], ["O", 0.3107, 0.2276, 0.8079], ["Ca", 0.1797, 0.4648, 0.7443], ["O", 0.3365, 0.9169, 0.8485], ["N", 0.852, 0.5669, 0.6962], ["Ca", 0.2851, 0.0026, 0.6718], ["O", 0.7643, 0.8145, 0.8283], ["O", 0.0532, 0.2867, 0.7731], ["O", 0.9999, 0.7363, 0.8548], ["O", 0.3693, 0.4056, 0.9124], ["O", 0.208, 0.5465, 0.9151], ["O", 0.146, 0.3399, 0.6483], ["Ta", 0.8018, 0.3146, 0.9325], ["O", 0.4811, 0.5093, 0.9629], ["Ta", 0.0772, 0.4811, 0.8807], ["Ta", 0.51, 0.9211, 0.8554], ["Ta", 0.4027, 0.7961, 0.7856], ["N", 0.5126, 0.0521, 0.6493], ["Ta", 0.0043, 0.1852, 0.9359], ["O", 0.1997, 0.6562, 0.8631], ["O", 0.348, 0.1291, 0.9613], ["O", 0.1002, 0.1531, 0.9033], ["O", 0.2483, 0.4298, 0.8175], ["O", 0.8211, 0.7001, 0.9614], ["O", 0.419, 0.1636, 0.9079], ["O", 0.1988, 0.8257, 0.9594], ["Ta", 0.6827, 0.4255, 0.6811], ["O", 0.9344, 0.9056, 0.7723], ["O", 0.8277, 0.5464, 0.7916], ["N", 0.0087, 0.0067, 0.6508], ["Ta", 0.1456, 0.1814, 0.6686], ["Ta", 0.0053, 0.6636, 0.669], ["Ta", 0.963, 0.3352, 0.6715], ["Ca", 0.8577, 0.1251, 0.872], ["Ta", 0.8573, 0.6015, 0.8891], ["O", 0.6617, 0.4117, 0.641], ["O", 0.6944, 0.2748, 0.765], ["Ta", 0.2534, 0.1429, 0.8867], ["O", 0.6569, 0.0901, 0.8424], ["N", 0.4961, 0.9673, 0.9557], ["Ta", 0.8043, 0.4573, 0.8274], ["O", 0.8581, 0.1858, 0.9615], ["O", 0.5404, 0.4702, 0.6913], ["O", 0.6728, 0.5476, 0.7448], ["O", 0.068, 0.345, 0.8571], ["O", 0.6976, 0.8459, 0.6466], ["N", 0.0512, 0.6629, 0.9058], ["O", 0.1734, 0.0064, 0.8595], ["Ta", 0.8276, 0.9641, 0.6747], ["O", 0.9099, 0.4651, 0.8639], ["O", 0.4891, 0.0189, 0.7928], ["Ta", 0.4124, 0.3182, 0.7191], ["Ta", 0.5978, 0.1014, 0.6848], ["O", 0.28, 0.8576, 0.7616], ["Ta", 0.635, 0.4196, 0.7742], ["Ta", 0.1309, 0.6375, 0.9417], ["O", 0.4261, 0.9786, 0.7064], ["Ta", 0.1688, 0.819, 0.8721], ["O", 0.8132, 0.0016, 0.9173], ["O", 0.8092, 0.8388, 0.7025], ["O", 0.7523, 0.0464, 0.7876], ["O", 0.3545, 0.2919, 0.8624], ["O", 0.5379, 0.4838, 0.7979], ["O", 0.8872, 0.696, 0.6449], ["Ca", 0.8976, 0.7408, 0.7348], ["O", 0.1706, 0.8135, 0.6447], ["O", 0.2896, 0.6276, 0.9637], ["N", 0.9624, 0.3109, 0.9112], ["O", 0.5025, 0.7159, 0.9215], ["Ta", 0.0481, 0.2977, 0.8118], ["N", 0.793, 0.7367, 0.8991], ["O", 0.3231, 0.6712, 0.7144], ["Ta", 0.3583, 0.0049, 0.935], ["O", 0.042, 0.4198, 0.7046], ["O", 0.9812, 0.1619, 0.6896], ["O", 0.5464, 0.2479, 0.7006]]}, "definitions": "The barrier for holes is the channel's valence edge less the insulator's, and that for electrons is the insulator's conduction edge less the channel's. By our own rule, the glass's valence edge passes over one filled level for every 20 anions, which in oxides usually puts it 0.2 to 0.7 eV under the highest, and with nitrogen can put it further. Its conduction edge passes over up to as many empty levels that are spread over fewer than ten atoms.", "run_times": ["r²SCAN and HSE06 on the channel's crystal (4 atoms): 11 s on 16 vCPUs (Intel Xeon).", "melt, quench and vibrations of the glass with PET-MAD, 6 runs (105 atoms): 1,223 to 2,577 s each on 4 vCPUs (AMD EPYC, Intel Xeon).", "r²SCAN relaxation of the glass in the DFT code, 6 runs (105 atoms): 438 to 1,226 s each on 16 vCPUs (Intel Xeon).", "levels of the glass in the DFT code, once with HSE06 and twice with dielectric-dependent PBE0, 6 runs (105 atoms): 366 to 1,167 s each on 16 vCPUs (Intel Xeon).", "melt and quench of the insulator on the channel with PET-MAD, 10 runs (281 atoms): 784 to 1,726 s each on 16 vCPUs (AMD EPYC, Intel Xeon).", "r²SCAN relaxation of the stack in the DFT code, 10 runs (371 atoms): 532 to 1,180 s each on 16 vCPUs (Intel Xeon)."]}